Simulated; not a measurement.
{"material": "amorphous Nb₀.₆Hf₀.₄O₂.₃ on Si", "family": "amorphous insulators on silicon, germanium and other cubic channels", "design": {"channel": "Si", "host": "Nb", "guest": "Hf", "share": 0.4, "nitrogen": 0}, "what": "one cell of amorphous Nb₀.₆Hf₀.₄O₂.₃", "formula": "Hf12Nb18O69", "method": "Quenched from the melt with the learned potential PET-MAD, which also gave the vibrations, and relaxed with its cell in r²SCAN (our DFT code). The gap with vibrations is from one snapshot, so its difference from the gap at rest is noisy. A gap is at Γ. It passes over one filled level for every 20 anions, and up to as many empty ones that are spread over fewer than ten atoms. The number of empty levels that are passed over is 0 in r²SCAN, 0 in HSE06, and in dielectric-dependent PBE0 0 at rest and 2 in the snapshot. So those four gaps may not all end on the same level. With no empty level passed over in each, and the same filled ones, the gaps would be 3.63, 4.67, 5.50 and 5.08 eV. Our DFT code is version 0.2.0, and VASP is version 6.6.1, in our patched build r10. PET-MAD gives forces in two ways, as the gradient of its energy and by a quicker direct prediction, which needn't agree with it. This cell was quenched with the gradient, and the glasses in the method's own check against measurements with the direct forces. The optical permittivity is from r²SCAN in VASP.", "check_against_measurements": {"summary": "This method failed its check, against internal photoemission from one group on 12 channels and photoemission from seven groups on silicon. Between channels, a change in the insulator's conduction edge over the channel's valence edge was 0.68 eV off (root mean square), where 0.5 was allowed and predicting no change gives 0.70. A change of insulator was 0.69 eV off for electrons, against 0.64, and 0.87 for holes, against 0.92. Without silica, both were about twice as far off as predicting no change. Against internal photoemission, the conduction edges of insulators other than silica lay 0.5 eV too low on silicon, on average, and 0.5 eV too high on germanium. Barriers for holes were 0.7 eV too high on average, and Al₂O₃'s and HfO₂'s on silicon 0.9 to 2.3 eV too high. Nine of the alloy channels weren't compared, SiGe among them. The channel's gap, which the barrier for electrons subtracts, is unchecked, as are the density, the permittivity and the bonds.", "properties": {}}, "caveats": ["By our own rule, a cell is partly crystallised if its cations' strongest Bragg peak is over half a perfect crystal's. Glassy ones have 0.15 to 0.4 of it, and some lie between.", "The hybrid's gaps of these glasses can miss those of real films by about 2 eV either way. Silica's is 9.9 eV against a measured 8.9 (Afanas'ev and Stesmans, 2000)."], "quench_ps": 13.8, "partly_crystallised": false, "density_g_cm3": 5.351, "optical_permittivity_zz": 3.9, "gap_ev": {"r2scan": 3.63, "hse06": 4.673, "dielectric_dependent_pbe0": 5.497, "dielectric_dependent_pbe0_with_vibrations": null}, "cations": {"Hf": {"anions_around": 6.167, "median_bond_angstrom": 2.077}, "Nb": {"anions_around": 5.5, "median_bond_angstrom": 1.936}}, "largest_force_left_ev_angstrom": 0.058, "structure_from_learned_potential": {"lattice_angstrom": [[11.512, 0.0, 0.0], [0.0, 11.512, 0.0], [0.0, 0.0, 11.512]], "sites_fractional": [["O", 0.8687, 0.8052, 0.8858], ["O", 0.9115, 0.253, 0.5663], ["O", 0.1233, 0.1868, 0.7798], ["Hf", 0.7264, 0.3079, 0.5795], ["Hf", 0.1348, 0.7747, 0.3513], ["O", 0.8842, 0.6699, 0.1101], ["Nb", 0.8505, 0.4571, 0.3717], ["Hf", 0.4662, 0.4735, 0.265], ["O", 0.6473, 0.0911, 0.2888], ["O", 0.4779, 0.6001, 0.1421], ["Nb", 0.3292, 0.028, 0.0525], ["O", 0.9196, 0.2785, 0.9135], ["O", 0.6606, 0.2903, 0.9127], ["Hf", 0.3098, 0.1742, 0.7532], ["O", 0.0944, 0.6134, 0.3066], ["O", 0.9892, 0.3483, 0.3452], ["O", 0.8453, 0.1554, 0.1045], ["O", 0.977, 0.5146, 0.4753], ["O", 0.271, 0.0775, 0.1973], ["O", 0.0249, 0.0494, 0.5204], ["Nb", 0.7251, 0.7455, 0.8292], ["Nb", 0.2163, 0.4784, 0.7083], ["O", 0.3255, 0.1474, 0.5239], ["O", 0.8005, 0.9043, 0.1213], ["O", 0.0239, 0.8095, 0.491], ["O", 0.5998, 0.378, 0.6822], ["O", 0.4377, 0.0415, 0.374], ["O", 0.415, 0.2685, 0.8666], ["Nb", 0.6083, 0.9456, 0.3568], ["O", 0.6453, 0.2725, 0.1272], ["Nb", 0.8592, 0.0214, 0.0215], ["O", 0.1944, 0.4883, 0.524], ["Hf", 0.9245, 0.5155, 0.6445], ["O", 0.444, 0.9163, 0.0662], ["Hf", 0.8033, 0.3124, 0.0322], ["Nb", 0.5051, 0.2831, 0.9925], ["Nb", 0.7853, 0.0172, 0.7282], ["O", 0.1484, 0.1972, 0.3823], ["O", 0.5814, 0.9666, 0.5179], ["Nb", 0.4861, 0.1071, 0.5407], ["O", 0.7263, 0.1526, 0.6756], ["O", 0.0776, 0.6134, 0.7096], ["Nb", 0.274, 0.0785, 0.3677], ["Nb", 0.9882, 0.1844, 0.4293], ["Hf", 0.7461, 0.5508, 0.1415], ["Nb", 0.0079, 0.7322, 0.8061], ["O", 0.4169, 0.3892, 0.0958], ["O", 0.7484, 0.4836, 0.9809], ["O", 0.3761, 0.7142, 0.9868], ["O", 0.8651, 0.6585, 0.7299], ["O", 0.267, 0.1146, 0.9262], ["O", 0.0665, 0.866, 0.7535], ["O", 0.9371, 0.0682, 0.7554], ["O", 0.5267, 0.8452, 0.268], ["O", 0.9021, 0.0791, 0.348], ["O", 0.5878, 0.2252, 0.4947], ["Nb", 0.9261, 0.9302, 0.4554], ["Hf", 0.5261, 0.766, 0.101], ["O", 0.2784, 0.3366, 0.6844], ["O", 0.3458, 0.5768, 0.6482], ["Nb", 0.6339, 0.2574, 0.2882], ["O", 0.224, 0.9076, 0.974], ["O", 0.6783, 0.7116, 0.1851], ["O", 0.2273, 0.583, 0.0837], ["O", 0.7644, 0.3011, 0.3905], ["O", 0.6443, 0.4563, 0.2625], ["O", 0.7769, 0.4733, 0.5239], ["O", 0.0503, 0.4028, 0.7038], ["O", 0.2799, 0.7188, 0.4394], ["O", 0.0846, 0.7101, 0.9474], ["O", 0.2611, 0.5031, 0.8606], ["O", 0.8479, 0.4117, 0.1792], ["O", 0.2995, 0.4776, 0.3347], ["O", 0.6589, 0.6014, 0.7725], ["O", 0.256, 0.0129, 0.7264], ["O", 0.8303, 0.9364, 0.5844], ["O", 0.2058, 0.8023, 0.1902], ["Hf", 0.3696, 0.5331, 0.9966], ["Nb", 0.2176, 0.7424, 0.0435], ["O", 0.4591, 0.1413, 0.0519], ["O", 0.8197, 0.3923, 0.7281], ["O", 0.632, 0.7519, 0.9615], ["O", 0.8283, 0.6041, 0.3117], ["Nb", 0.65, 0.4452, 0.8178], ["O", 0.4861, 0.5611, 0.4193], ["Nb", 0.8382, 0.7769, 0.2159], ["Hf", 0.9673, 0.2524, 0.7533], ["O", 0.7605, 0.8745, 0.3652], ["Hf", 0.1298, 0.0121, 0.8372], ["O", 0.5161, 0.4696, 0.9081], ["O", 0.472, 0.1166, 0.6973], ["O", 0.4825, 0.2986, 0.3051], ["O", 0.2022, 0.9444, 0.3904], ["Hf", 0.1244, 0.4639, 0.3699], ["O", 0.0097, 0.0079, 0.9804], ["O", 0.9728, 0.8445, 0.2876], ["O", 0.6833, 0.8717, 0.7435], ["Nb", 0.3401, 0.5802, 0.4847], ["O", 0.7563, 0.0329, 0.8964]]}, "structure_after_r2scan": {"lattice_angstrom": [[11.436, -0.052, -0.186], [-0.052, 11.681, -0.468], [-0.186, -0.468, 11.448]], "sites_fractional": [["O", 0.8703, 0.8121, 0.8935], ["O", 0.9093, 0.2564, 0.5653], ["O", 0.1277, 0.21, 0.7838], ["Hf", 0.7289, 0.3082, 0.5755], ["Hf", 0.1389, 0.774, 0.3715], ["O", 0.8803, 0.6542, 0.1165], ["Nb", 0.839, 0.456, 0.3633], ["Hf", 0.469, 0.4654, 0.269], ["O", 0.6367, 0.0794, 0.2764], ["O", 0.5203, 0.5782, 0.1404], ["Nb", 0.3348, 0.0127, 0.0515], ["O", 0.9165, 0.2938, 0.9154], ["O", 0.6508, 0.2834, 0.9077], ["Hf", 0.3014, 0.1837, 0.7141], ["O", 0.0902, 0.6153, 0.3154], ["O", 0.9868, 0.3453, 0.3402], ["O", 0.8522, 0.1609, 0.0994], ["O", 0.9702, 0.5169, 0.473], ["O", 0.2808, 0.0698, 0.2008], ["O", 0.0214, 0.0647, 0.5182], ["Nb", 0.7268, 0.7517, 0.8248], ["Nb", 0.2155, 0.49, 0.7061], ["O", 0.3326, 0.1596, 0.5271], ["O", 0.8278, 0.9047, 0.1158], ["O", 0.0315, 0.825, 0.5051], ["O", 0.6002, 0.3694, 0.6811], ["O", 0.4373, 0.036, 0.3834], ["O", 0.3878, 0.2605, 0.8627], ["Nb", 0.6095, 0.9427, 0.3532], ["O", 0.6419, 0.2661, 0.1275], ["Nb", 0.8692, 0.0216, 0.0178], ["O", 0.1922, 0.5, 0.5226], ["Hf", 0.9207, 0.5171, 0.6416], ["O", 0.4694, 0.9199, 0.0647], ["Hf", 0.796, 0.3108, 0.0327], ["Nb", 0.4963, 0.2707, 0.9809], ["Nb", 0.782, 0.0225, 0.7196], ["O", 0.1426, 0.1902, 0.3824], ["O", 0.5943, 0.972, 0.5174], ["Nb", 0.4976, 0.1086, 0.5407], ["O", 0.7208, 0.1519, 0.6664], ["O", 0.0784, 0.6202, 0.711], ["Nb", 0.2713, 0.0795, 0.3683], ["Nb", 0.9785, 0.1921, 0.4188], ["Hf", 0.7184, 0.5529, 0.1552], ["Nb", 0.0096, 0.7386, 0.8133], ["O", 0.4184, 0.381, 0.0922], ["O", 0.7331, 0.4767, 0.9912], ["O", 0.3829, 0.6986, 0.0104], ["O", 0.8655, 0.6648, 0.7281], ["O", 0.2531, 0.079, 0.9318], ["O", 0.0679, 0.8692, 0.7674], ["O", 0.9364, 0.0856, 0.7506], ["O", 0.5181, 0.8353, 0.2719], ["O", 0.8989, 0.0748, 0.3395], ["O", 0.59, 0.2237, 0.4842], ["Nb", 0.9329, 0.9374, 0.4556], ["Hf", 0.5298, 0.7682, 0.0952], ["O", 0.2722, 0.3482, 0.6701], ["O", 0.35, 0.5824, 0.6549], ["Nb", 0.6289, 0.2435, 0.2844], ["O", 0.2477, 0.8755, 0.0056], ["O", 0.6843, 0.726, 0.1805], ["O", 0.2378, 0.5705, 0.0974], ["O", 0.7693, 0.287, 0.381], ["O", 0.6478, 0.4484, 0.2839], ["O", 0.7716, 0.4669, 0.5235], ["O", 0.0489, 0.4126, 0.7014], ["O", 0.2877, 0.7232, 0.4546], ["O", 0.079, 0.7034, 0.9569], ["O", 0.2608, 0.5129, 0.8624], ["O", 0.8374, 0.415, 0.1826], ["O", 0.2991, 0.4778, 0.3347], ["O", 0.6653, 0.5955, 0.7818], ["O", 0.2322, 0.0289, 0.6979], ["O", 0.8326, 0.9373, 0.5818], ["O", 0.1968, 0.7893, 0.2072], ["Hf", 0.3751, 0.5227, 0.0016], ["Nb", 0.2139, 0.7258, 0.0604], ["O", 0.4609, 0.1344, 0.0365], ["O", 0.8219, 0.3967, 0.7288], ["O", 0.6341, 0.7639, 0.9547], ["O", 0.8155, 0.6024, 0.3184], ["Nb", 0.648, 0.4448, 0.8224], ["O", 0.4883, 0.562, 0.4258], ["Nb", 0.8457, 0.7804, 0.2074], ["Hf", 0.967, 0.2692, 0.755], ["O", 0.7635, 0.8799, 0.3571], ["Hf", 0.1155, 0.0382, 0.8172], ["O", 0.5066, 0.4612, 0.8962], ["O", 0.4708, 0.1181, 0.6962], ["O", 0.4789, 0.2968, 0.3027], ["O", 0.2016, 0.9491, 0.394], ["Hf", 0.1198, 0.4681, 0.3664], ["O", 0.0181, 0.0161, 0.9724], ["O", 0.9797, 0.8431, 0.2983], ["O", 0.6887, 0.8705, 0.7366], ["Nb", 0.3433, 0.584, 0.4907], ["O", 0.765, 0.0355, 0.8906]]}, "notes_on_the_results": {"why_null": "Values of dielectric_dependent_pbe0_with_vibrations that aren't known to be sound are left out."}, "run_times": ["r²SCAN and HSE06 on the channel's crystal in our DFT code (8 atoms): 26 s on 16 vCPUs (Intel Xeon).", "melt and quench of the insulator on the channel with PET-MAD, 10 runs (213 atoms): 526 to 1,252 s each on 16 vCPUs (AMD EPYC, Intel Xeon).", "r²SCAN relaxation of the stack in our DFT code, 10 runs (213 atoms): 160 to 534 s each on 16 vCPUs (AMD EPYC, Intel Xeon).", "melt, quench and vibrations of the glass with PET-MAD, on its energy's gradient, 6 runs (99 atoms): 2,327 to 3,731 s each on 4 vCPUs (AMD EPYC, Intel Xeon).", "r²SCAN relaxation of the glass in our DFT code, 6 runs (99 atoms): 388 to 841 s each on 16 vCPUs (AMD EPYC, Intel Xeon).", "levels of the glass in our DFT code, once with HSE06 and twice with dielectric-dependent PBE0, 6 runs (99 atoms): 376 to 937 s each on 16 vCPUs (AMD EPYC, Intel Xeon)."]}